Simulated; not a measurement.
{"formula": "MgV2O6", "space_group": "Pbcn", "property": "point defect", "of": {"defect": "interstitial Mg"}, "method": {"name": "HSE06 supercell at one k-point, with the atoms held where r²SCAN left them after a search in PBEsol, and corrected for its size", "program": "VASP 6.6.1, with our DFT code for the band gap and the permittivities, and pydefect 0.10.1 for the correction", "known_error": "This sort of defect wasn't checked systematically, but donors' levels deeper than 0.1 eV were 0.3 eV from measured ones on average, and anion vacancies' 0.5 eV."}, "notes": ["Charges from +2 to 0 were calculated, in a supercell of 144 atoms whose images lie 11.1 Å apart. There, at one mean-value k-point, away from Γ, VASP relaxed six defect structures with PBEsol, and then, with r²SCAN, the best at each charge that the defect held. A relaxation stops, often at its first step in the second functional, once it is predicted to gain under 4 meV more in the first or 8 meV in the second, and that gain is counted. One that runs out of steps may have up to 50 meV left. The size correction (after Kumagai and Oba) uses a static permittivity of 17 to 29 by axis.", "Only its likeliest places were calculated, so a lower one may have been missed.", "The remaining notes are on the crystal's structure and ground state.", "A real form can lie above another if it is made at high pressure or temperature. DFT can also misrank two forms, as r²SCAN puts rutile above anatase, and hcp Co above bcc.", "In our tests on thirteen oxides of pentavalent V, the gap in r²SCAN was from 13% narrower than the measured one to 30% wider, and more often wider."], "caution": "Some of these results are doubtful; see the notes after them.", "values": {"stable_charges": null, "transition_levels": null}, "structure": {"cell": {"a": 13.548, "b": 5.57, "c": 4.8}, "sites": [["Mg", "4c", 0, 0.1825, 0.25], ["V", "8d", 0.1624, 0.3154, 0.7452], ["O", "8d", 0.0837, 0.1219, 0.6022], ["O", "8d", 0.0986, 0.401, 0.0476], ["O", "8d", 0.2464, 0.3617, 0.4021]], "relaxed_in": "r²SCAN", "starting_structure": "a calculated one from the Materials Project"}, "ground_state": {"method": "r²SCAN", "program": "our DFT code", "energy_above_hull_meV_per_atom": 21, "magnetic_order": "none"}, "notes_on_the_results": {"notes": ["VASP then ran HSE06 on three of the defect's structures and on the perfect cell, with the atoms held. Those are the states that were stable in r²SCAN or might become so, and the hybrid hasn't tested any other charge. The valence-band top is the perfect cell's highest level, moved by r²SCAN's step from its k-point to the true top, and the gap of 3.6 eV is HSE06's by our DFT code.", "Its levels in HSE06 aren't settled, since not every run finished soundly.", "Counting from the valence-band top, the study from r²SCAN's energies, in the same gap, has (+2/+1) at 2.45 eV; (+1/0) not settled.", "These further numbers aren't settled. By HSE06's own states, at +2 and +1, (+2/+1) lies 1.25 eV below the conduction-band bottom.", "The remaining notes are on the crystal's structure and ground state.", "The crystal lies 21 meV per atom above another structure of this formula, one built by analogy with a form of NiV₂O₆, in space group C2/c.", "Another structure of this formula, a measured one (COD 1522587) in space group C2/m, lies 8 meV per atom below the crystal."]}, "run_times": {"this_property": ["Our DFT code, r²SCAN single point (36 atoms, 24 k-points): 20 s on 4 vCPUs (AMD EPYC).", "Our DFT code, HSE06 single point with band energies (36 atoms, 24 k-points, bands at 2 k-points): 2.7 min on 16 vCPUs (AMD EPYC).", "Our DFT code, r²SCAN single point with band energies (36 atoms, 64 k-points, bands at 4 k-points): 12 s on 16 vCPUs (AMD EPYC).", "Our DFT code, r²SCAN DFPT Γ-point phonons, permittivity and Born charges with their ground state (36 atoms, 40 k-points, further k-points of its own for the field's response): 2.1 min on 16 vCPUs (AMD EPYC).", "pydefect, finite-size charge corrections, 8 runs: 3 to 4 s each on 4 vCPUs (AMD EPYC), summing to 26 s.", "Its runs, timed or not, include those on the perfect crystal, and the semilocal search for the defect's structures."]}}